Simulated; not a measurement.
{"series": "Guests making the same hops into vacancies of amorphous Ti₃₈B₂₅N₃₇, in which only the guest changes", "guest": "Re", "host": "amorphous Ti₃₈B₂₅N₃₇", "what": "One Re atom on a site of Ti, hopping into a vacancy of that site's element beside it. A real glass needn't diffuse by vacancies, which can close up, above all when it's warm.", "method": "Plane-wave PAW DFT in our DFT code, in neutral cells at the host's own lattice, with a Gaussian smearing of 0.1 eV and no vibrational terms. r²SCAN relaxed the atoms to about 0.025 eV/Å, and ran climbing-image elastic bands to 0.06, at the one k-point (¼, ¼, ¼) and without the program's default test that a top has only one unstable direction. Its energies are single points with a search for lower electronic states, on a shifted 2×2×2 mesh, with a smooth cutoff centred on 510 eV, and are extrapolated to no smearing. PBEsol and RPBE have the same structures, scaled to the host's volume in that functional, with no relaxation or search of their own, so a very low barrier can come out negative. They start from r²SCAN's state, or for a foreign guest from V to Ni afresh, with a moment on it.", "search": "The learned potential PET-MAD-S 1.6 tried 24 random vacancies, each with up to three of its nearest like atoms. 24 stayed open at both ends of a hop with a barrier, and each took its easiest such hop. r²SCAN ran 12 of them for the host's own atom, and these are among those that it confirmed. So they aren't a fair sample of all its sites, and probably favour that atom over a guest. A guest starts from that atom's band. The potential also relaxed three bowed paths for it, and r²SCAN ran the lowest that went another way, if that was about as low. Other neighbours' hops, and the vacancy's way back round the guest, weren't tried.", "definitions": "The substitution energy is that of exchanging a host atom for the guest, with both elements as reservoirs. It and the binding count from any lower state to which the host relaxed once its atom was put back (host_settled_by_eV). A vacancy's formation energy is against its own element too. The binding is positive where the guest makes the vacancy cheaper to form. The barrier is the path's top over its start. The activation over the host's own atom is the guest's barrier, less that atom's on the same hop and less the binding. An element's reference is its crystal, relaxed in each functional: hexagonal close-packed Re; hexagonal close-packed Ti. A rate is (kT/h) exp(−barrier/kT), with that prefactor assumed, for a guest that is already at the start. It ignores the hop back, and so is no rate of diffusion. Neighbours lie within 0.45 Å of the sum of the two covalent radii. Charges and volumes are Bader's, and are null where the program warned of unstable basins at or beside the guest, and for Be, whose charges proved erratic. Moments are Hirshfeld's, and in a host that is otherwise no magnet a small one on the cell alone may be an artefact. atoms_near lists those within 3.6 Å of the guest, by their x, y and z from it in Å. band is at the one k-point, and gives each image's distance of the guest from its start in Å, and its energy in eV. Of the other bands, an unfinished one was usually stopped as too high, so its top is no saddle, and one to no well ends under 0.05 eV below its top. band's_warnings are the program's own codes. estimated_change_at_a_relaxed_volume_eV comes from the pressures and the bulk modulus, and isn't included in any value.", "lab_check": "This sort of host hasn't been checked. In metallic glasses, changes between guests in the main method's mean activation over the host's own atom missed those in measured activation energies of diffusion by 105% of their size.", "known_errors": "Sites differ, and one guest's barriers in one host scatter by a median 60% of their mean. A missed path leaves a barrier too high. Twice as many bowed paths from another seed moved 48 barriers by a mean of 0.000 eV (0.0% of their mean size). Going from the one k-point to the mesh moved 1309 barriers of voids and vacancies by a mean of 0.05 eV (5% of their mean size), and a 3×3×3 mesh then moved 16 voids' barriers by a mean of 0.02 eV (1% of their mean size). VASP's r²SCAN, on the same structures, differed from 23 barriers by a mean of 0.005 eV (0.5% of their mean size). The test of a top's order left 13 voids' barriers unchanged, 12 of them in metallic glasses. Three more, in trial cells of nitrides, gave no comparison, as the repeat found a lower start. No larger cell was tried.", "the_host": {"cells": "3 periodic cells with no surface, chosen from four or five for a low energy and no strong Bragg peak, though so small a cell can be partly ordered or demixed. Learned potentials quenched them from the melt (NEP89, under 1 GPa, at about 7 and 8 K/ps; PET-MAD-S 1.6 at about 300 K/ps), with springs to keep hot anions from pairing. The learned PET-MAD-S 1.6 annealed each briefly and kept whichever of 400 or more local disturbances, swaps of unlike atoms among them, lowered it, and r²SCAN relaxed it to about zero stress. Such a glass can still settle further, and a deposited film can be more porous, less pure or crystalline.", "atoms_in_a_cell": {"B": 30, "N": 45, "Ti": 45}, "in_r²SCAN_without_spin": {"density_g_cm3": 4.27, "one_cell's_rough_bulk_modulus_GPa": 180, "states_at_the_Fermi_level_per_eV_and_atom": 0.31, "mean_Bader_charges_e": {"B": 0.27, "N": -1.88, "Ti": 1.7}}}, "over_the_hops": {"on_Ti_sites": {"substitution_energy_eV": {"count": 4, "mean": {"r²SCAN": 3.01, "PBEsol": 2.85, "RPBE": 2.8}, "r²SCAN's_range": [2.48, 3.64], "r²SCAN's_standard_error": 0.26, "methods'_agreement_beyond_0.05_eV": {"on_each_member's_sign": {"agree": 4, "disagree": 0}, "on_each_pair's_order": {"agree": 6, "disagree": 0}}}, "binding_to_the_vacancy_eV": {"count": 4, "mean": {"r²SCAN": -0.17, "PBEsol": -0.14, "RPBE": -0.13}, "r²SCAN's_range": [-0.4, 0.16], "r²SCAN's_standard_error": 0.12, "methods'_agreement_beyond_0.05_eV": {"on_each_member's_sign": {"agree": 4, "disagree": 0}, "on_each_pair's_order": {"agree": 5, "disagree": 0, "too_close_to_tell": 1}}}, "barrier_eV": {"count": 4, "mean": {"r²SCAN": 2.19, "PBEsol": 2.29, "RPBE": 2.13}, "r²SCAN's_range": [1.91, 2.5], "r²SCAN's_standard_error": 0.15, "methods'_agreement_beyond_0.05_eV": {"on_each_member's_sign": {"agree": 4, "disagree": 0}, "on_each_pair's_order": {"agree": 5, "disagree": 0, "too_close_to_tell": 1}}}, "activation_over_the_host's_own_atom_eV": {"count": 4, "mean": {"r²SCAN": 1.16, "PBEsol": 1.19, "RPBE": 1.09}, "r²SCAN's_range": [0.65, 1.74], "r²SCAN's_standard_error": 0.22, "methods'_agreement_beyond_0.05_eV": {"on_each_member's_sign": {"agree": 4, "disagree": 0}, "on_each_pair's_order": {"agree": 5, "disagree": 1}}}}}, "hops": [{"hop": 1, "cell": 1, "between_sites_of": "Ti", "barrier_eV": {"r²SCAN": 2.4, "PBEsol": 2.56, "RPBE": 2.19}, "end_over_start_eV": {"r²SCAN": 1.05, "PBEsol": 1.0, "RPBE": 1.03}, "substitution_energy_eV": {"r²SCAN": 2.48, "PBEsol": 2.15, "RPBE": 2.25}, "binding_to_the_vacancy_eV": {"r²SCAN": 0.16, "PBEsol": 0.07, "RPBE": 0.13}, "activation_over_the_host's_own_atom_eV": {"r²SCAN": 0.65, "PBEsol": 0.93, "RPBE": 0.55}, "barrier_of_the_host's_own_atom_eV": {"r²SCAN": 1.59, "PBEsol": 1.57, "RPBE": 1.51}, "vacancy's_formation_energy_with_no_guest_eV": {"PBEsol": 3.95, "RPBE": 3.15}, "log10_of_the_hop's_rate_per_s": {"100 °C": {"r²SCAN": -19.6, "PBEsol": -21.7, "RPBE": -16.6, "spread": 5.1}, "400 °C": {"r²SCAN": -4.8, "PBEsol": -6.0, "RPBE": -3.2, "spread": 2.8}}, "in_r²SCAN": {"with_no_vacancy": {"distance_from_the_site_Å": 0.1, "neighbours": {"B": {"count": 2, "shortest_Å": 2.23, "mean_Å": 2.26}, "N": {"count": 4, "shortest_Å": 2.05, "mean_Å": 2.15}, "Ti": {"count": 8, "shortest_Å": 2.7, "mean_Å": 2.95}}, "charge_e": 0.58, "volume_Å³": 16.6, "moment_μB": 0.0, "cell's_moment_μB": 0.6}, "at_the_start": {"neighbours": {"B": {"count": 2, "shortest_Å": 2.16, "mean_Å": 2.2}, "N": {"count": 4, "shortest_Å": 2.04, "mean_Å": 2.19}, "Ti": {"count": 7, "shortest_Å": 2.73, "mean_Å": 2.97}}, "charge_e": 0.62, "volume_Å³": 16.9, "moment_μB": 0.0, "atoms_near": "N -0.77 -1.48 1.17; N -1.35 1.25 1.12; B 0.15 -0.80 -2.00; N -0.77 1.65 -1.22; B 2.04 0.26 0.87; N 1.73 1.60 0.41; Ti -0.70 -2.58 -0.57; Ti 0.08 2.74 0.19; Ti 2.14 -1.58 -0.99; Ti -2.52 -0.32 1.43; Ti -1.86 0.47 -2.32; Ti 1.30 -1.37 2.36; B 0.62 -2.33 -2.44; Ti -2.61 2.35 -0.19"}, "at_the_top": {"neighbours": {"B": {"count": 2, "shortest_Å": 2.08, "mean_Å": 2.14}, "N": {"count": 3, "shortest_Å": 2.05, "mean_Å": 2.1}, "Ti": {"count": 6, "shortest_Å": 2.6, "mean_Å": 3.05}}, "charge_e": 0.75, "volume_Å³": 17.3, "moment_μB": 0.0, "atoms_near": "N -1.48 1.35 -0.43; N 1.75 -0.45 -0.98; B -0.75 -1.33 -1.41; N 1.09 1.36 1.32; B 1.32 -0.01 1.76; Ti 1.34 -2.22 -0.19; Ti -0.73 2.33 1.13; B -0.85 -0.20 -2.79; Ti -2.62 0.07 -1.45; N -2.29 1.04 1.90; Ti 1.19 -1.00 -2.85; Ti -1.53 -2.86 0.30; B -0.15 -2.80 -1.72; N 0.04 0.81 -3.19; N -2.21 -1.94 1.82; N 2.12 2.21 -1.69; Ti 2.20 2.75 0.23"}, "moving_most_across_the_top": "the guest", "at_the_end": {"neighbours": {"B": {"count": 2, "shortest_Å": 2.15, "mean_Å": 2.27}, "N": {"count": 5, "shortest_Å": 2.12, "mean_Å": 2.17}, "Ti": {"count": 8, "shortest_Å": 2.65, "mean_Å": 2.99}}, "charge_e": 1.18, "volume_Å³": 13.9, "moment_μB": 0.0}, "jump_Å": 2.47, "neighbours_left_behind": 7, "other_atoms_that_moved_over_1_Å": [], "band": [[0.0, 0.0], [0.1, 0.35], [0.5, 1.87], [0.8, 2.13], [1.2, 2.4], [1.6, 2.36], [2.2, 1.64], [2.5, 1.1]], "moved_with_spin": false, "rise_in_the_cell's_pressure_from_start_to_top_GPa": 1.78, "estimated_change_at_a_relaxed_volume_eV": {"barrier": -0.02}}}, {"hop": 2, "cell": 2, "between_sites_of": "Ti", "doubts": ["Some of these results are doubtful; see the notes after them."], "barrier_eV": {"r²SCAN": 2.5, "PBEsol": 2.85, "RPBE": 2.58}, "end_over_start_eV": {"r²SCAN": 0.28, "PBEsol": 0.21, "RPBE": 0.39}, "substitution_energy_eV": {"r²SCAN": 3.64, "PBEsol": 3.56, "RPBE": 3.39}, "binding_to_the_vacancy_eV": {"r²SCAN": -0.15, "PBEsol": -0.15, "RPBE": -0.12}, "activation_over_the_host's_own_atom_eV": {"r²SCAN": 1.08, "PBEsol": 1.2, "RPBE": 1.18}, "barrier_of_the_host's_own_atom_eV": {"r²SCAN": 1.58, "PBEsol": 1.79, "RPBE": 1.52}, "vacancy's_formation_energy_with_no_guest_eV": {"r²SCAN": 2.52, "PBEsol": 2.88, "RPBE": 2.03}, "log10_of_the_hop's_rate_per_s": {"100 °C": {"r²SCAN": -20.9, "PBEsol": -25.6, "RPBE": -22.0, "spread": 4.7}, "400 °C": {"r²SCAN": -5.6, "PBEsol": -8.2, "RPBE": -6.2, "spread": 2.6}}, "in_r²SCAN": {"with_no_vacancy": {"distance_from_the_site_Å": 0.4, "neighbours": {"B": {"count": 4, "shortest_Å": 2.12, "mean_Å": 2.24}, "N": {"count": 4, "shortest_Å": 2.12, "mean_Å": 2.26}, "Ti": {"count": 6, "shortest_Å": 2.94, "mean_Å": 3.21}}, "charge_e": 0.81, "volume_Å³": 16.0, "moment_μB": 0.0}, "at_the_start": {"neighbours": {"B": {"count": 4, "shortest_Å": 2.08, "mean_Å": 2.22}, "N": {"count": 4, "shortest_Å": 2.09, "mean_Å": 2.28}, "Ti": {"count": 4, "shortest_Å": 2.87, "mean_Å": 3.11}}, "charge_e": 0.89, "volume_Å³": 16.1, "moment_μB": 0.0, "atoms_near": "B 1.58 0.61 -1.21; N -1.20 0.77 -1.53; B 0.12 0.31 -2.08; B 1.79 1.10 0.47; N -0.74 -2.01 -0.28; N 1.76 -0.09 1.33; B 0.58 2.41 0.58; N -1.53 0.33 2.16; Ti 1.19 -1.97 -1.73; Ti -1.75 -1.38 -1.98; B -0.70 1.46 2.56; N -0.37 2.61 1.69; N 0.23 -0.80 -3.04; Ti -0.11 2.66 -1.92; Ti 1.11 -0.67 3.03; B -0.58 -3.28 -1.05; Ti -2.39 -1.31 2.31"}, "at_the_top": {"neighbours": {"B": {"count": 3, "shortest_Å": 2.26, "mean_Å": 2.48}, "N": {"count": 3, "shortest_Å": 1.89, "mean_Å": 2.0}, "Ti": {"count": 3, "shortest_Å": 2.93, "mean_Å": 3.29}}, "charge_e": 1.22, "volume_Å³": 18.7, "moment_μB": 1.7, "cell's_moment_μB": 2.0, "moment's_size_in_each_method_μB": {"r²SCAN": 1.7, "PBEsol": 1.1, "RPBE": 1.7}, "atoms_near": "N 0.20 -0.45 -1.82; N -0.33 -0.78 1.84; N 0.81 1.39 1.31; B 1.89 1.22 0.22; B 0.59 0.30 2.34; B 2.71 -0.37 0.07; B 1.51 -1.02 -2.23; Ti 1.19 1.45 -2.25; N -2.97 0.13 -0.62; N 2.14 2.36 -0.71; Ti -1.11 -2.56 1.96; B 2.97 -0.65 -1.59; N -0.37 2.93 -1.78; B -1.13 2.03 -2.65; Ti -0.40 2.51 2.47; N 3.13 -1.37 0.98; N 0.61 -3.42 -0.82; B -3.00 -0.59 -1.85; B -2.41 1.56 2.16; Ti -1.20 -0.07 -3.38"}, "moving_most_across_the_top": "the guest", "at_the_end": {"neighbours": {"B": {"count": 2, "shortest_Å": 2.28, "mean_Å": 2.44}, "N": {"count": 5, "shortest_Å": 2.03, "mean_Å": 2.16}, "Ti": {"count": 5, "shortest_Å": 2.77, "mean_Å": 3.05}}, "charge_e": 1.31, "volume_Å³": 15.3, "moment_μB": 0.0}, "jump_Å": 3.16, "neighbours_left_behind": 10, "other_atoms_that_moved_over_1_Å": [], "band": [[0.0, 0.0], [0.9, 1.39], [1.8], [2.6, 1.55], [3.2, 0.34], [3.2, 0.56], [3.2, 0.38]], "band's_warnings": ["neb_end_point"], "moved_with_spin": false, "rise_in_the_cell's_pressure_from_start_to_top_GPa": 0.35, "estimated_change_at_a_relaxed_volume_eV": {"barrier": -0.02}}, "notes_on_the_results": {"doubts": ["The single points' electronic states put r²SCAN's barrier about 0.3 eV lower than those in which the atoms were moved."]}}, {"hop": 3, "cell": 2, "between_sites_of": "Ti", "barrier_eV": {"r²SCAN": 1.91, "PBEsol": 1.67, "RPBE": 1.86}, "end_over_start_eV": {"r²SCAN": -0.81, "PBEsol": -0.86, "RPBE": -0.83}, "substitution_energy_eV": {"r²SCAN": 3.25, "PBEsol": 3.17, "RPBE": 3.06}, "binding_to_the_vacancy_eV": {"r²SCAN": -0.4, "PBEsol": -0.28, "RPBE": -0.32}, "activation_over_the_host's_own_atom_eV": {"r²SCAN": 1.74, "PBEsol": 1.45, "RPBE": 1.59}, "barrier_of_the_host's_own_atom_eV": {"r²SCAN": 0.56, "PBEsol": 0.5, "RPBE": 0.58}, "vacancy's_formation_energy_with_no_guest_eV": {"r²SCAN": 2.94, "PBEsol": 3.47, "RPBE": 2.65}, "log10_of_the_hop's_rate_per_s": {"100 °C": {"r²SCAN": -12.9, "PBEsol": -9.6, "RPBE": -12.2, "spread": 3.3}, "400 °C": {"r²SCAN": -1.2, "PBEsol": 0.7, "RPBE": -0.8, "spread": 1.9}}, "in_r²SCAN": {"with_no_vacancy": {"distance_from_the_site_Å": 0.2, "neighbours": {"B": {"count": 2, "shortest_Å": 2.13, "mean_Å": 2.19}, "N": {"count": 5, "shortest_Å": 2.1, "mean_Å": 2.17}, "Ti": {"count": 7, "shortest_Å": 2.65, "mean_Å": 2.98}}, "charge_e": 0.98, "volume_Å³": 13.8, "moment_μB": 0.0}, "at_the_start": {"neighbours": {"B": {"count": 3, "shortest_Å": 2.11, "mean_Å": 2.33}, "N": {"count": 4, "shortest_Å": 2.08, "mean_Å": 2.11}, "Ti": {"count": 6, "shortest_Å": 2.74, "mean_Å": 2.99}}, "charge_e": 0.95, "volume_Å³": 14.2, "moment_μB": 0.0}, "at_the_top": {"neighbours": {"B": {"count": 2, "shortest_Å": 2.39, "mean_Å": 2.53}, "N": {"count": 6, "shortest_Å": 1.98, "mean_Å": 2.2}, "Ti": {"count": 6, "shortest_Å": 2.72, "mean_Å": 3.08}}, "charge_e": 1.56, "volume_Å³": 13.3, "moment_μB": 0.1, "cell's_moment_μB": 0.6, "atoms_near": "N -1.86 0.43 0.52; N 0.00 -1.33 -1.51; N 1.95 0.37 -0.63; N 1.03 -1.09 1.71; N 0.69 1.78 1.27; B 1.93 1.30 0.55; N -0.54 1.22 -2.15; B 0.76 -2.39 -0.88; Ti 1.14 0.24 -2.46; B 1.18 -2.39 0.97; B -2.12 1.75 0.90; Ti -2.39 1.19 -1.34; Ti 1.53 0.60 2.67; Ti 2.95 -1.04 0.46; B -1.58 -2.69 0.88; Ti -1.71 -2.39 -1.38; Ti -2.71 -0.98 1.52; B -0.14 -3.29 0.41"}, "moving_most_across_the_top": "the guest", "at_the_end": {"neighbours": {"B": {"count": 4, "shortest_Å": 2.1, "mean_Å": 2.17}, "N": {"count": 4, "shortest_Å": 2.11, "mean_Å": 2.18}, "Ti": {"count": 6, "shortest_Å": 2.9, "mean_Å": 3.03}}, "charge_e": 0.93, "volume_Å³": 13.9, "moment_μB": 0.0}, "jump_Å": 3.15, "neighbours_left_behind": 11, "other_atoms_that_moved_over_1_Å": [], "band": [[0.0, 0.0], [0.4, 0.68], [1.1, 1.06], [1.5, 1.16], [2.1, 1.94], [2.9, 0.6], [3.2, -0.61], [3.1, -0.71]], "moved_with_spin": false, "rise_in_the_cell's_pressure_from_start_to_top_GPa": -0.6, "estimated_change_at_a_relaxed_volume_eV": {"barrier": -0.02}}}, {"hop": 4, "cell": 3, "between_sites_of": "Ti", "barrier_eV": {"r²SCAN": 1.95, "PBEsol": 2.09, "RPBE": 1.89}, "end_over_start_eV": {"r²SCAN": -0.3, "PBEsol": -0.32, "RPBE": -0.3}, "substitution_energy_eV": {"r²SCAN": 2.68, "PBEsol": 2.51, "RPBE": 2.52}, "binding_to_the_vacancy_eV": {"r²SCAN": -0.28, "PBEsol": -0.18, "RPBE": -0.19}, "activation_over_the_host's_own_atom_eV": {"r²SCAN": 1.17, "PBEsol": 1.16, "RPBE": 1.04}, "barrier_of_the_host's_own_atom_eV": {"r²SCAN": 1.06, "PBEsol": 1.11, "RPBE": 1.04}, "vacancy's_formation_energy_with_no_guest_eV": {"PBEsol": 3.96, "RPBE": 3.14}, "log10_of_the_hop's_rate_per_s": {"100 °C": {"r²SCAN": -13.4, "PBEsol": -15.3, "RPBE": -12.7, "spread": 2.6}, "400 °C": {"r²SCAN": -1.4, "PBEsol": -2.5, "RPBE": -1.0, "spread": 1.5}}, "in_r²SCAN": {"with_no_vacancy": {"distance_from_the_site_Å": 0.1, "neighbours": {"B": {"count": 3, "shortest_Å": 2.31, "mean_Å": 2.36}, "N": {"count": 4, "shortest_Å": 2.0, "mean_Å": 2.11}, "Ti": {"count": 6, "shortest_Å": 2.59, "mean_Å": 2.85}}, "charge_e": 0.72, "volume_Å³": 14.8, "moment_μB": 0.0}, "at_the_start": {"neighbours": {"B": {"count": 3, "shortest_Å": 2.29, "mean_Å": 2.37}, "N": {"count": 4, "shortest_Å": 1.99, "mean_Å": 2.1}, "Ti": {"count": 5, "shortest_Å": 2.6, "mean_Å": 2.85}}, "charge_e": 0.89, "volume_Å³": 15.1, "moment_μB": 0.0, "atoms_near": "N -1.74 0.26 0.92; N 1.58 -1.29 -0.55; N 1.46 1.43 -0.63; N -0.94 -0.03 -1.93; B -1.43 -1.06 1.43; B 1.15 0.02 2.05; B 0.29 2.34 -0.78; Ti 0.34 -2.52 0.55; Ti 0.71 -1.16 -2.39; Ti -1.66 2.18 0.83; Ti 2.90 0.10 -0.24; Ti 1.75 2.32 1.15; N 2.56 0.49 1.81; N -0.04 3.28 0.34; N 0.09 2.58 -2.22; B -1.55 -0.78 -3.03; N 0.71 -0.16 3.45"}, "at_the_top": {"neighbours": {"B": {"count": 1, "shortest_Å": 2.06, "mean_Å": 2.06}, "N": {"count": 4, "shortest_Å": 2.05, "mean_Å": 2.08}, "Ti": {"count": 3, "shortest_Å": 2.74, "mean_Å": 2.84}}, "charge_e": 1.15, "volume_Å³": 16.0, "moment_μB": 0.7, "cell's_moment_μB": 0.8, "moment's_size_in_each_method_μB": {"r²SCAN": 0.6, "PBEsol": 0.0, "RPBE": 0.4}, "atoms_near": "N -0.89 1.37 1.24; B -0.70 0.12 1.93; N 2.01 -0.34 -0.30; N -0.68 1.18 -1.59; N -0.21 -2.08 -0.19; Ti 1.55 -1.98 1.08; Ti 1.68 -0.24 -2.25; B -0.82 0.24 -2.72; B 0.81 -2.53 -1.18; Ti -1.52 -2.05 1.49; N 2.24 2.44 -0.33; N 0.77 -2.09 -2.55; B 1.15 3.35 -0.54; Ti 3.46 0.99 0.13"}, "moving_most_across_the_top": "the guest", "at_the_end": {"neighbours": {"B": {"count": 3, "shortest_Å": 2.38, "mean_Å": 2.55}, "N": {"count": 5, "shortest_Å": 2.14, "mean_Å": 2.15}, "Ti": {"count": 7, "shortest_Å": 2.82, "mean_Å": 2.99}}, "charge_e": 1.15, "volume_Å³": 13.9, "moment_μB": 0.0}, "jump_Å": 2.92, "neighbours_left_behind": 8, "other_atoms_that_moved_over_1_Å": [], "band": [[0.0, 0.0], [0.1, 0.13], [0.6, 0.74], [1.1, 1.69], [1.3, 1.97], [1.6, 1.73], [2.1, 0.98], [2.9, 0.03], [2.9, -0.24]], "moved_with_spin": false, "rise_in_the_cell's_pressure_from_start_to_top_GPa": 0.34, "estimated_change_at_a_relaxed_volume_eV": {"barrier": 0.0}}}], "run_times": ["r²SCAN relaxations and elastic bands in our DFT code, for a hop into a vacancy, 4 runs (119 atoms): 24 to 37 s each on one H200.", "searches for lower electronic states, and single points in r²SCAN, PBEsol and RPBE, in our DFT code, 6 runs (119 to 120 atoms): 26 to 88 s each on one H200.", "a search for paths on the learned potential PET-MAD-S 1.6, 4 runs (119 atoms): 1,313 to 1,467 s each on 4 vCPUs (AMD EPYC).", "r²SCAN relaxations and elastic bands in our DFT code, for a hop into a vacancy, 4 runs (119 atoms): 35 to 69 s each on one H100.", "searches for lower electronic states, and single points in r²SCAN, PBEsol and RPBE, in our DFT code, 9 runs (119 to 120 atoms): 28 to 103 s each on one H100.", "r²SCAN relaxations in our DFT code, of a guest on the host's site, 4 runs (120 atoms): 98 to 117 s each on 8 vCPUs (AMD EPYC 9755).", "r²SCAN relaxation of an element's crystal in our DFT code, 2 runs (2 atoms): 12 to 13 s each on 8 vCPUs (AMD EPYC).", "PBEsol relaxation of an element's crystal in our DFT code, 2 runs (2 atoms): 8 to 9 s each on 8 vCPUs (AMD EPYC).", "RPBE relaxation of an element's crystal in our DFT code, 2 runs (2 atoms): 8 to 10 s each on 8 vCPUs (AMD EPYC)."]}